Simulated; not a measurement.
{"formula": "TmMg2", "space_group": "P6_3/mmc", "property": "optical response and colour of a metal", "method": {"name": "r²SCAN", "program": "our DFT code", "known_error": "In our tests on 21 metals, its reflectance near 633 nm missed the measured one by 4 percentage points in the median, but by 19 to 28 in copper, TiN and AuAl₂, and in an earlier test by 38 in VN."}, "notes": ["The spectrum is that of independent particles, without local fields or spin–orbit coupling. The free electrons' damping isn't calculated, but taken as 0.1 eV. The transitions between bands are smeared by 0.1 eV, and their lifetimes, which would smooth peaks and dips, are left out.", "A reflectance is a flat surface's at normal incidence, and the colour is that of its mirror reflection in daylight. They and ε are means over polarisations. The film is free-standing and has that mean ε, and the sunlight is AM1.5G. The sphere is far smaller than the wavelength, and a value for a range is a mean over photon energy. The dip is the lowest clear local minimum from 390 to 750 nm, and its place is only rough.", "The 4f electrons of Tm are held in the core, so every transition from or to them is missing.", "The lowest plasmon is taken as the first energy at which ε₁ rises through zero with an ε₂ under 2, or under 5 if that zero is sharp. The strongest peak of energy loss can lie far higher. Over 8 eV ε₁ often grazes zero, so the plasmon can be many eV wide, and another zero could have counted. Its energy hasn't been tested against measurement.", "The remaining notes are on the crystal's structure and ground state.", "Tm is calculated as trivalent, with its 4f electrons held in the core, so their moment and levels are left out. Its PAW file is pslibrary's, regenerated with an added f projector that was set by agreement with VASP."], "structure": {"cell": {"a": 5.981, "c": 9.737}, "sites": [["Tm", "4f", "1/3", "2/3", 0.0634], ["Mg", "2a", 0, 0, 0], ["Mg", "6h", 0.829, 0.658, 0.25]], "relaxed_in": "r²SCAN", "starting_structure": "a calculated one from the Materials Project"}, "values": {"unscreened_plasma_energy_of_free_electrons_eV": 3.64, "least_unscreened_plasma_energy_over_polarisations_eV": 3.5, "polarisation_of_plasmon_and_onset": "none, as they are those of the mean ε", "lowest_plasmon_eV": 11.67, "interband_onset_eV": null, "reflectance_percent": {"450 nm": 58, "550 nm": 47, "633 nm": 52, "650 nm": 56}, "permittivity_at_633_nm": {"ε1": -4.1, "ε2": 8.5}, "dip_in_reflectance": {"wavelength_nm": 560, "reflectance_percent": 46}, "interband_ε2": {"0.5 eV": 126, "0.75 eV": 61, "1 eV": 33, "1.25 eV": 16, "1.5 eV": 9.2, "2 eV": 8.7, "3 eV": 9.2, "5 eV": 4.8}, "plasmonic_quality_−ε1/ε2_at_633_nm": 0.48, "colour_CIELAB": {"L*": 76, "a*": 4, "b*": -9, "C*": 10}, "sunlight_absorbed_by_an_opaque_piece_percent": 31, "daylight_through_a_10_nm_film_percent": 36, "width_of_hyperbolic_range_eV": 0.0, "absorption_of_a_small_sphere_in_water_um2_per_um3": {"400 to 700 nm": 23, "700 to 1350 nm": 4.9}, "mean_interband_ε2_from_800_to_2500_nm": 43}, "ground_state": {"method": "r²SCAN", "program": "our DFT code", "energy_above_hull_meV_per_atom": 0, "magnetic_order_without_4f_moments": "none"}, "notes_on_the_results": {"notes": ["The free electrons' plasma energy is 3.64 eV (3.7 across c and 3.5 along c). With the transitions between bands, the lowest plasmon lies at 11.67 eV, where the mean ε₁ rises through zero and ε₂, with the free electrons' part, is 0.17.", "Up to 8 eV, the mean ε₂ of the transitions between bands has a local peak of 14 at 2.5 eV. It is already over 1 at 0.3 eV, the lowest energy that is looked at, so no onset is given. A clear window, in which it stays under 1 just above the plasmon, is looked for only where the plasmon lies under 5 eV.", "At 633 nm, depending on the polarisation, it reflects 51% across c and 55% along c, a contrast of 4 points.", "Between 0.5 and 5 eV, a small sphere of it in water absorbs with its most prominent peak at 1.94 eV, where its cross-section for each volume is 25 μm² per μm³ and ε is −4.0 + 8.1i for the polarisation that absorbs most. By 5 eV that cross-section has risen further, to 104. The sphere's plasmon needs ε₁ near −3.5 and a small ε₂."]}, "run_times": {"this_property": ["Our DFT code, r²SCAN single point with independent-particle optics (12 atoms, 320 k-points, 104 empty bands): 18 min on 4 vCPUs (AMD EPYC)."]}}